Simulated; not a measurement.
{"formula": "Ir", "space_group": "Fm-3m", "property": "the elastic constants, and the bulk, shear and Young's moduli", "method": {"name": "small strains, starting from the crystal as relaxed in PBE", "program": "our DFT code", "run_in": "PBE", "as_run": ["Our DFT code strained the relaxed crystal, in PBE."], "in_general": "The cell is strained slightly along each independent direction, its atoms are relaxed, and the elastic constants are read from the stresses, in the ground state's own method and magnetic order. The moduli are Hill's means for a dense polycrystal at 0 K. They say how a perfect crystal gives at first, and nothing of when it yields or breaks. Our DFT code, VASP or ABINIT gives the forces and stresses, and our own scripts fit the constants to them. Outside our DFT code they also relax the atoms, and they correct VASP's stress for its cutoff."}, "notes": ["Our DFT code strained the relaxed crystal, in PBE."], "values": {"bulk_modulus_in_GPa": 350, "shear_modulus_in_GPa": 221, "Young's_modulus_in_GPa": 548}, "structure": {"cell": {"a": 3.871}, "sites": [["Ir", "4a", 0, 0, 0]], "relaxed_in": "PBE", "starting_structure": "a measured one from the Crystallography Open Database"}, "notes_on_the_results": {"notes": ["Elastic constants in GPa (atoms relaxed under strains of about 2%): C₁₁ = 586, C₁₂ = 232, C₄₄ = 256.", "A polycrystal, by Hill's mean: bulk modulus 350 GPa, shear modulus 221 GPa, Young's modulus 548 GPa, Poisson's ratio 0.24."]}, "run_times": {"this_calculation": ["Our DFT code, PBE relaxation in a fixed cell for the elastic constants, 2 runs (1 atom, 30×30×30 k-mesh, 1 step): 8 to 10 s each on 4 vCPUs (AMD EPYC)."]}}